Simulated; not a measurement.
{"material": "amorphous SiO₂/largely crystalline HfO₂ with an oxide layer of 75% Zr and 25% Mg", "family": "dipole layers between amorphous silica and largely crystalline hafnia", "design": {"dopant": "Mg", "codopant": "Zr", "share": 75}, "added_cations_1e14_per_cm2": {"Mg": 1.81, "Zr": 5.44}, "method": "Learned potentials made this structure. NEP89 quenched the two films, and PET-MAD relaxed them, and then, with every mass set to 25 u, melted the middle of the stack at 5000 K, held it at 3200 K for 4.5 ps, cooled it to 1400 K in 9 ps and then to 100 K, and relaxed it. r²SCAN at 500 eV (PAW, Γ point, dipole correction) then relaxed it for up to 12 steps, towards 0.12 eV/Å. Atoms tagged 0 stayed where the potentials put them, and those tagged 2 moved as one body. The undoped stacks' and crystalline oxides' values were calculated beforehand in the DFT code, with the same PAW files. A threshold shift is the vacuum step of a blank, which is the same stack with a layer of HfO₂, less this stack's.", "check_against_measurements": "This method missed its check: for six elements, differences between mean shifts were 0.32 V off, where 0.25 was allowed and predicting no change gives 0.44. That supports a large change's direction, and not its size. The other quantities are unchecked. No measured shift was compared for Zr.", "limits": "There is no silicon channel, gate metal or fixed charge, and the layer was put at the interface by hand. The potentials have no explicit long-range electrostatics. PET-MAD's energies favour large dipoles more than r²SCAN's do, so it probably exaggerates differences between layers. The slab's free faces can set its gap. The melt's height is fixed by an assumed volume for each oxide, which the added thickness mostly repeats.", "note": "This is one small glass. Its step scatters from glass to glass by 0.6 to 1.2 V, depending on the layer, so only the mean of many is a prediction. A state's shares are as the DFT code divides it among the atoms, and another division would give other shares.", "zero_of_the_shifts": "The blank only adds HfO₂ to HfO₂, which should shift nothing, yet its vacuum step lies 0.26 ± 0.05 V from that of the stack with no layer, for an unknown cause. So the zero of these shifts is unsure by about that much, and those from the blank were mostly more negative than the measured ones. This layer's mean shift is negative from the blank and positive from the stack with no layer, so the calculation doesn't show which way it moves a threshold.", "threshold_shift_of_all_cells_V": {"mean": -0.092, "standard_error": 0.061, "cells": 128, "mean_from_the_stack_with_no_layer": 0.173}, "r2SCAN": {"vacuum_step_hafnia_less_silica_eV": -1.119, "slab_gap_eV": 4.064, "highest_filled_state_shares": {"O": 0.95, "Si": 0.01, "Hf": 0.03, "Zr": 0.0, "Mg": 0.01}, "lowest_empty_state_shares": {"O": 0.4, "Si": 0.01, "Hf": 0.12, "Zr": 0.46, "Mg": 0.01}, "threshold_shift_V": -0.304, "largest_force_left_eV_per_angstrom": 0.078, "dopants": {"Mg": {"effective_coordination_number": 4.45, "oxygen_bond_angstrom": 2.071, "share_of_its_oxygens_on_Si": 0.5, "share_of_its_oxygens_on_Hf": 0.5}, "Zr": {"effective_coordination_number": 4.99, "oxygen_bond_angstrom": 2.069, "share_of_its_oxygens_on_Si": 0.4, "share_of_its_oxygens_on_Hf": 0.68}}, "Si_O_Si_bridges": 40, "oxygens_on_one_Si": 16, "O_O_bonds": 0}, "structure_from_the_learned_potentials": {"cell_angstrom": [10.5, 10.5, 29.0], "elements": "O O Si O O O O O O Si Si O Si Si Si O O O Si O O O Si O O O Si Si O O Si O O O Si O Si O O Si O O O O O Si O Si O Si Si O O Si Si Si O O O O O Si O O O O Si Si O O O O Hf Hf O Hf O O Hf O Hf O O Hf Hf O Hf O Hf O O O O O O Hf O O O O O Hf O Hf O O Hf Hf O O Hf O O O O O O O O O Hf O O O O Hf O O Hf Hf Hf O O Hf O Hf Hf O O O O O Hf O Zr Zr O Mg O O O O O O O O O Zr O O Zr Zr O Mg Zr O", "tags": "1000010001111101010001000001111010010001110111011001110010010001001010101112121211112221212222111111221111212121222121221211221211112222222211221111111111111111111111", "positions_angstrom": [[5.119, 4.375, 10.182], [2.27, 1.735, 8.426], [4.449, 5.534, 6.228], [8.019, 7.15, 5.236], [8.524, 3.012, 6.46], [0.722, 4.55, 10.467], [5.318, 6.712, 5.487], [0.569, 9.319, 8.676], [6.514, 10.289, 7.726], [2.963, 0.774, 9.599], [8.657, 6.163, 11.176], [5.704, 8.488, 9.632], [0.505, 1.103, 11.554], [8.154, 7.553, 13.835], [6.81, 8.898, 8.543], [0.069, 10.057, 11.917], [5.598, 1.404, 5.863], [8.311, 9.091, 9.176], [6.651, 0.181, 6.128], [6.735, 7.722, 7.433], [9.37, 0.597, 7.879], [8.527, 9.112, 13.565], [8.494, 4.187, 7.573], [1.124, 5.967, 8.351], [9.398, 8.479, 6.927], [2.342, 7.92, 7.205], [1.857, 1.486, 6.838], [9.871, 3.66, 10.212], [4.934, 0.736, 13.157], [8.692, 4.506, 11.03], [8.046, 9.775, 16.748], [7.057, 4.287, 8.273], [3.552, 4.614, 12.419], [2.818, 5.676, 6.134], [5.484, 4.293, 8.618], [0.631, 1.688, 13.062], [4.62, 2.615, 6.361], [8.17, 0.663, 5.691], [8.886, 5.684, 7.157], [5.909, 7.737, 11.05], [9.026, 6.726, 12.644], [4.896, 6.592, 11.619], [1.88, 10.378, 6.606], [5.048, 2.898, 17.824], [9.994, 2.138, 10.772], [0.744, 6.108, 9.921], [4.791, 5.529, 7.824], [2.813, 5.3, 13.718], [3.112, 9.494, 12.124], [1.972, 9.331, 7.84], [1.638, 6.504, 6.885], [6.934, 4.65, 15.621], [6.574, 7.297, 13.845], [4.973, 4.923, 11.702], [9.27, 1.555, 6.556], [6.573, 7.714, 5.814], [9.696, 6.632, 10.023], [0.367, 1.914, 6.279], [4.869, 4.063, 5.628], [3.827, 5.092, 14.996], [4.868, 2.918, 7.962], [9.285, 6.987, 6.274], [3.149, 9.836, 8.831], [6.171, 4.265, 12.575], [9.59, 3.572, 8.601], [6.321, 9.27, 5.341], [4.508, 10.342, 11.899], [9.541, 9.507, 8.183], [4.351, 0.731, 10.522], [3.066, 2.214, 6.041], [1.546, 7.138, 10.872], [0.346, 6.641, 5.883], [4.916, 4.384, 19.628], [8.28, 4.5, 19.605], [1.44, 0.209, 17.881], [3.156, 0.69, 22.227], [4.998, 8.002, 18.18], [8.406, 9.782, 21.748], [4.952, 9.387, 19.638], [6.655, 7.376, 23.762], [9.786, 0.032, 14.055], [2.235, 8.215, 16.994], [10.163, 5.117, 20.004], [6.708, 1.718, 18.61], [10.156, 5.937, 22.238], [3.152, 4.563, 23.712], [8.409, 3.273, 23.335], [3.93, 9.31, 14.963], [4.907, 8.524, 23.332], [7.252, 6.875, 10.826], [1.407, 7.054, 21.946], [4.904, 1.808, 21.942], [4.906, 7.056, 21.944], [3.154, 9.814, 23.695], [8.869, 7.011, 15.212], [8.487, 9.49, 19.653], [1.038, 9.34, 14.27], [10.171, 8.412, 19.563], [8.328, 0.445, 17.95], [3.254, 5.726, 20.091], [10.154, 7.376, 23.761], [3.156, 5.937, 22.238], [3.066, 0.461, 20.056], [1.554, 4.465, 19.516], [6.571, 3.195, 19.923], [1.221, 2.707, 18.443], [6.655, 5.94, 22.235], [3.175, 1.565, 18.398], [10.16, 2.123, 23.755], [5.008, 0.436, 18.31], [8.406, 8.527, 23.333], [10.136, 0.459, 20.061], [8.411, 4.532, 21.755], [1.41, 1.807, 21.936], [1.401, 9.779, 21.748], [6.792, 0.496, 20.133], [6.658, 9.819, 23.704], [4.795, 5.467, 17.849], [4.911, 9.78, 21.749], [10.161, 4.566, 23.713], [1.226, 9.603, 19.657], [3.156, 2.12, 23.762], [6.605, 5.704, 20.08], [1.819, 5.554, 17.957], [4.901, 4.53, 21.756], [4.905, 3.273, 23.337], [6.75, 8.49, 20.021], [6.656, 4.566, 23.706], [3.217, 7.002, 18.26], [7.233, 3.308, 13.95], [8.781, 5.301, 16.126], [3.291, 3.176, 19.674], [8.404, 7.056, 21.944], [10.158, 0.688, 22.229], [6.656, 2.126, 23.758], [1.406, 8.523, 23.333], [6.656, 0.69, 22.23], [3.158, 7.374, 23.764], [10.155, 9.817, 23.703], [8.407, 1.807, 21.942], [8.946, 4.361, 14.164], [5.714, 2.528, 15.099], [1.409, 3.272, 23.334], [1.406, 4.528, 21.753], [10.228, 1.823, 17.521], [0.052, 3.142, 14.437], [8.587, 1.779, 13.973], [6.737, 7.11, 18.547], [8.092, 5.665, 17.951], [0.416, 1.419, 15.615], [2.971, 8.436, 19.682], [8.55, 2.86, 18.388], [5.562, 9.031, 12.02], [9.416, 9.917, 15.947], [10.078, 3.706, 16.399], [2.719, 6.942, 13.498], [1.436, 4.522, 14.018], [5.083, 4.234, 16.236], [1.879, 1.014, 10.757], [7.922, 8.522, 17.73], [5.028, 0.501, 15.179], [2.124, 9.817, 15.947], [6.724, 10.273, 15.959], [4.694, 7.838, 13.756], [1.563, 8.424, 12.438], [3.364, 1.05, 16.266]]}, "structure_after_r2SCAN": {"cell_angstrom": [10.5, 10.5, 29.0], "elements": "O O Si O O O O O O Si Si O Si Si Si O O O Si O O O Si O O O Si Si O O Si O O O Si O Si O O Si O O O O O Si O Si O Si Si O O Si Si Si O O O O O Si O O O O Si Si O O O O Hf Hf O Hf O O Hf O Hf O O Hf Hf O Hf O Hf O O O O O O Hf O O O O O Hf O Hf O O Hf Hf O O Hf O O O O O O O O O Hf O O O O Hf O O Hf Hf Hf O O Hf O Hf Hf O O O O O Hf O Zr Zr O Mg O O O O O O O O O Zr O O Zr Zr O Mg Zr O", "tags": "1000010001111101010001000001111010010001110111011001110010010001001010101112121211112221212222111111221111212121222121221211221211112222222211221111111111111111111111", "positions_angstrom": [[5.112, 4.369, 10.171], [2.27, 1.735, 8.426], [4.449, 5.534, 6.228], [8.019, 7.15, 5.236], [8.524, 3.012, 6.46], [0.701, 4.558, 10.476], [5.318, 6.712, 5.487], [0.569, 9.319, 8.676], [6.514, 10.289, 7.726], [3.002, 0.786, 9.585], [8.603, 6.134, 11.102], [5.677, 8.505, 9.604], [0.554, 1.114, 11.51], [8.117, 7.568, 13.719], [6.81, 8.898, 8.543], [0.104, 10.065, 11.791], [5.598, 1.404, 5.863], [8.309, 9.092, 9.175], [6.651, 0.181, 6.128], [6.735, 7.722, 7.433], [9.37, 0.597, 7.879], [8.499, 9.106, 13.358], [8.494, 4.187, 7.573], [1.124, 5.967, 8.351], [9.398, 8.479, 6.927], [2.342, 7.92, 7.205], [1.857, 1.486, 6.838], [9.864, 3.656, 10.207], [4.951, 0.775, 13.104], [8.646, 4.476, 10.984], [8.063, 9.796, 16.583], [7.057, 4.287, 8.273], [3.508, 4.629, 12.343], [2.818, 5.676, 6.134], [5.484, 4.293, 8.618], [0.662, 1.65, 13.032], [4.62, 2.615, 6.361], [8.17, 0.663, 5.691], [8.886, 5.684, 7.157], [5.891, 7.746, 11.019], [8.963, 6.689, 12.563], [4.86, 6.616, 11.578], [1.88, 10.378, 6.606], [5.073, 3.024, 17.707], [10.022, 2.138, 10.753], [0.716, 6.106, 9.909], [4.791, 5.529, 7.824], [2.79, 5.328, 13.646], [3.161, 9.504, 12.042], [1.972, 9.331, 7.84], [1.638, 6.504, 6.885], [7.003, 4.674, 15.51], [6.54, 7.305, 13.766], [4.946, 4.951, 11.673], [9.27, 1.555, 6.556], [6.573, 7.714, 5.814], [9.658, 6.598, 9.963], [0.367, 1.914, 6.279], [4.869, 4.063, 5.628], [3.853, 5.166, 14.886], [4.868, 2.918, 7.962], [9.285, 6.987, 6.274], [3.149, 9.836, 8.831], [6.145, 4.322, 12.56], [9.59, 3.572, 8.601], [6.321, 9.27, 5.341], [4.551, 10.363, 11.85], [9.541, 9.507, 8.183], [4.41, 0.752, 10.468], [3.066, 2.214, 6.041], [1.514, 7.149, 10.834], [0.346, 6.641, 5.883], [4.985, 4.518, 19.468], [8.351, 4.611, 19.458], [1.494, 0.363, 17.786], [3.231, 0.834, 22.051], [5.04, 8.15, 17.993], [8.481, 9.926, 21.573], [5.01, 9.528, 19.463], [6.73, 7.521, 23.586], [9.743, 0.008, 13.924], [2.177, 8.407, 16.986], [10.237, 5.248, 19.823], [6.767, 1.843, 18.442], [10.23, 6.082, 22.063], [3.227, 4.708, 23.536], [8.484, 3.417, 23.159], [3.887, 9.388, 14.908], [4.982, 8.669, 23.157], [7.201, 6.845, 10.739], [1.482, 7.198, 21.77], [4.979, 1.953, 21.766], [4.981, 7.2, 21.768], [3.229, 9.958, 23.519], [8.859, 7.063, 15.092], [8.524, 9.594, 19.483], [1.033, 9.379, 14.158], [10.224, 8.542, 19.448], [8.351, 0.53, 17.713], [3.328, 5.877, 19.914], [10.229, 7.52, 23.585], [3.231, 6.081, 22.063], [3.177, 0.58, 19.886], [1.633, 4.606, 19.354], [6.623, 3.318, 19.752], [1.327, 2.856, 18.308], [6.73, 6.084, 22.06], [3.233, 1.723, 18.261], [10.235, 2.268, 23.579], [5.083, 0.55, 18.084], [8.481, 8.672, 23.158], [10.203, 0.623, 19.817], [8.486, 4.676, 21.58], [1.485, 1.952, 21.761], [1.476, 9.924, 21.572], [6.856, 0.62, 19.946], [6.733, 9.964, 23.529], [4.894, 5.608, 17.678], [4.986, 9.925, 21.573], [10.236, 4.71, 23.537], [1.305, 9.692, 19.494], [3.231, 2.264, 23.586], [6.674, 5.833, 19.92], [1.93, 5.656, 17.772], [4.976, 4.674, 21.58], [4.98, 3.417, 23.161], [6.787, 8.605, 19.872], [6.731, 4.711, 23.531], [3.276, 7.144, 18.116], [7.273, 3.328, 13.861], [8.842, 5.345, 15.984], [3.363, 3.313, 19.558], [8.479, 7.201, 21.768], [10.233, 0.833, 22.053], [6.731, 2.27, 23.582], [1.481, 8.668, 23.157], [6.731, 0.835, 22.054], [3.233, 7.518, 23.589], [10.23, 9.962, 23.528], [8.482, 1.952, 21.766], [9.006, 4.353, 14.067], [5.793, 2.553, 15.057], [1.484, 3.416, 23.159], [1.481, 4.672, 21.578], [10.304, 1.88, 17.531], [0.078, 3.107, 14.401], [8.602, 1.782, 13.894], [6.757, 7.197, 18.381], [8.13, 5.722, 17.788], [0.388, 1.366, 15.589], [3.05, 8.552, 19.57], [8.643, 2.914, 18.349], [5.602, 9.059, 11.98], [9.42, 9.798, 15.759], [10.105, 3.718, 16.325], [2.683, 6.966, 13.44], [1.438, 4.52, 13.973], [5.131, 4.321, 16.11], [1.956, 1.079, 10.765], [7.965, 8.59, 17.623], [5.03, 0.554, 15.133], [2.064, 9.963, 15.85], [6.747, 10.234, 15.759], [4.667, 7.879, 13.743], [1.585, 8.46, 12.374], [3.344, 1.19, 16.134]]}, "run_times": ["melt and quench of 2 cells with the learned potential PET-MAD, 64 runs (166 atoms): 2,265 to 5,915 s each on 4 vCPUs (AMD EPYC, Intel Xeon).", "r²SCAN relaxation, 128 runs (166 atoms): 116 to 1,186 s each on 16 vCPUs (AMD EPYC, Intel Xeon).", "HSE06 single point, 4 runs (166 atoms): 663 to 795 s each on 16 vCPUs (AMD EPYC, Intel Xeon)."]}